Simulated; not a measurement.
{"formula": "CeFe4B4", "space_group": "P4_2/n", "property": "electric field gradients and quadrupole couplings", "method": {"name": "r²SCAN", "program": "dft", "known_error": "In our tests on 74 crystals, none a known magnet or with a U, 83 quadrupole couplings lay typically 10% from the measured ones, but small ones can be far off, and in four salts with nearly degenerate d orbitals Fe's Mössbauer splittings were mostly 1.6 to 3 times too large."}, "notes": ["The gradients are for atoms at rest. Vzz is the tensor's principal value of largest size. A coupling is the size of eQVzz/h, for the isotope's tabulated quadrupole moment Q (Stone, IAEA, INDC(NDS)-0833, 2021).", "Spin–orbit coupling is left out, which can move the gradients at and beside Ce. In our tests it moved some heavy elements' by next to nothing, and Bi's in Bi₂Se₃ by over half.", "The gradients are those of the magnetic state, whose order, uneven filling of the orbitals or slight distortion can give a site a gradient or an asymmetry that the structure's symmetry forbids. Where it makes a site's atoms differ, the largest is given. An NQR line leaves out the hyperfine field of that order, which would split it.", "The remaining notes are on the crystal's structure and ground state.", "r²SCAN leaves the 4f electron of trivalent Ce at the Fermi level, which can make an insulator a metal. A partly filled 4f shell has several states in r²SCAN, and a calculation can end in one that is up to 0.1 eV per atom above the lowest. r²SCAN puts the magnetic metals Cr, Fe and Co too low in energy beside many of their compounds, so one that has been made can seem unstable, most of all where that element is among its competing phases.", "r²SCAN can give a metal moments that are too large, or that the real one lacks, and can choose the wrong order."], "caution": "Some of these results are doubtful; see the notes after them.", "structure": {"origin_choice": 2, "cell": {"a": 7.041, "c": 3.839}, "sites": [["Ce", "2a", 0.25, 0.25, 0.25], ["Fe", "8g", 0.1176, 0.6334, 0.1423], ["B", "8g", 0.0492, 0.916, 0.1429]], "relaxed_in": "r²SCAN", "starting_structure": "a calculated one from the Materials Project"}, "values": {"sites": {"Ce": {"Vzz_1e21_V_per_m2": null}, "Fe": {"Vzz_1e21_V_per_m2": -3.99, "asymmetry": 0.79}, "B": {"Vzz_1e21_V_per_m2": 1.07, "asymmetry": 0.31, "Vzz_axis": "at right angles to c", "isotope": "11B", "quadrupole_coupling_size_MHz": 1.05, "highest_NQR_line_MHz": 0.535}}}, "ground_state": {"method": "r²SCAN", "program": "dft", "energy_above_hull_meV_per_atom": 58, "magnetic_order": "antiferromagnetic"}, "notes_on_the_results": {"notes": ["In 10²¹ V/m², Vzz comes out as +25.4 (asymmetry 0.00) at Ce. That isn't given as a value, since the f shell may be partly filled, and this calculation can't be relied on for which of its orbitals are filled.", "By Löwdin's projections, B's p orbital along the axis of Vzz holds 0.83 electrons, and the two across it 0.94 each on average. These counts move charge from anions to cations, so they compare only between sites with like neighbours, and to about 0.03 electron. In our tests an imbalance of under 0.2 electron followed the gradient poorly.", "At Fe, a coarser mesh of k-points may change the gradient by up to a quarter, or by 0.04 × 10²¹ V/m² where it is small."]}, "run_times": {"this_property": ["r²SCAN single point with electric field gradients, 2 runs (36 atoms, spin-polarised): 62 s (180 k-points) and 74 s (256 k-points) on 16 vCPUs (AMD EPYC).", "r²SCAN single point (36 atoms, 256 k-points, spin-polarised): 80 s on 16 vCPUs (AMD EPYC).", "Together these used 58 vCPU-minutes."]}}